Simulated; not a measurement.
{"formula": "CsNaGe2", "space_group": "P2_1/c", "property": "electric field gradients and quadrupole couplings", "method": {"name": "r²SCAN", "program": "dft", "known_error": "In our tests on 74 crystals, 83 quadrupole couplings of various elements lay typically 10% from the measured ones, and within 25% four times in five, though small ones can be far off."}, "notes": ["The gradients are for atoms at rest. Vzz is the tensor's principal value of largest size. A coupling is the size of eQVzz/h, for the isotope's tabulated quadrupole moment Q (Stone, IAEA, INDC(NDS)-0833, 2021). A site's number counts its element's sites in the structure's order.", "The remaining notes are on the crystal's structure and ground state.", "The gap in r²SCAN is typically 20 to 30% too narrow, by our tests."], "caution": "Some of these results are doubtful; see the notes after them.", "values": {"sites": {"Cs1": {"Vzz_1e21_V_per_m2": 8.0, "asymmetry": 0.73, "isotope": "133Cs", "quadrupole_coupling_size_MHz": 0.663, "highest_NQR_line_MHz": 0.134}, "Cs2": {"Vzz_1e21_V_per_m2": 5.9, "asymmetry": 0.62, "isotope": "133Cs", "quadrupole_coupling_size_MHz": 0.489, "highest_NQR_line_MHz": 0.101}, "Na1": {"Vzz_1e21_V_per_m2": 1.55, "asymmetry": 0.6, "Vzz_axis": "at 81° to its shortest bond (to Ge)", "isotope": "23Na", "quadrupole_coupling_size_MHz": 3.91, "highest_NQR_line_MHz": 2.07}, "Na2": {"Vzz_1e21_V_per_m2": 1.35, "asymmetry": 0.76, "Vzz_axis": "at 72° to its shortest bond (to Ge)", "isotope": "23Na", "quadrupole_coupling_size_MHz": 3.39, "highest_NQR_line_MHz": 1.85}, "Ge1": {"Vzz_1e21_V_per_m2": 4.79, "asymmetry": 0.36, "isotope": "73Ge", "quadrupole_coupling_size_MHz": 22.7, "highest_NQR_line_MHz": 3.74}, "Ge2": {"Vzz_1e21_V_per_m2": 2.51, "asymmetry": 0.88, "isotope": "73Ge", "quadrupole_coupling_size_MHz": 11.9, "highest_NQR_line_MHz": 1.85}, "Ge3": {"Vzz_1e21_V_per_m2": -2.75, "asymmetry": 0.46, "isotope": "73Ge", "quadrupole_coupling_size_MHz": 13.0, "highest_NQR_line_MHz": 2.13}, "Ge4": {"Vzz_1e21_V_per_m2": 2.08, "asymmetry": 0.82, "isotope": "73Ge", "quadrupole_coupling_size_MHz": 9.85, "highest_NQR_line_MHz": 1.55}}}, "structure": {"cell": {"a": 8.519, "b": 9.766, "c": 13.372, "beta": 111.51}, "sites": [["Cs", "4e", 0.0075, 0.0187, 0.2772], ["Cs", "4e", 0.1517, 0.2052, 0.0339], ["Na", "4e", 0.4456, 0.6016, 0.8978], ["Na", "4e", 0.4513, 0.5351, 0.3143], ["Ge", "4e", 0.2672, 0.5988, 0.0595], ["Ge", "4e", 0.288, 0.6917, 0.6729], ["Ge", "4e", 0.3148, 0.6645, 0.4907], ["Ge", "4e", 0.4413, 0.222, 0.3539]], "relaxed_in": "r²SCAN", "starting_structure": "a calculated one from the Materials Project"}, "ground_state": {"method": "r²SCAN", "program": "dft", "energy_above_hull_meV_per_atom": 0, "magnetic_order": "none"}, "notes_on_the_results": {"notes": ["Where the asymmetry is near 1, Vzz's sign and axis say little."]}, "run_times": {"this_property": ["r²SCAN single point with electric field gradients (32 atoms, 40 k-points): 26 s on 16 vCPUs (AMD EPYC)."]}}